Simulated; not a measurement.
{"formula": "Ta2Cr3Mn", "space_group": "R-3m", "property": "Bader charges", "method": {"name": "r²SCAN, with Bader's analysis of the density", "program": "our DFT code", "known_error": "In our tests on over 100 crystals, our DFT code's and VASP's mean charges of an element differed by 0.01 e in the median, and by about 0.3 e at most, in perchlorates, where our DFT code's match a calculation with all the electrons."}, "notes": ["A Bader charge is not an oxidation state: in a salt it's usually smaller, and in an alloy it also counts how the atoms share the space.", "Our own script averages the atoms' charges, and gives any maximum of the density on a bond between two like atoms of a non-metal or metalloid to those atoms.", "Electrons between the atoms, as in an electride, count as an atom's unless the density has a maximum there.", "The values leave out spin–orbit coupling.", "The remaining notes are on the crystal's structure and ground state.", "r²SCAN puts the magnetic metals Cr, Fe and Co too low in energy beside many of their compounds, so one that has been made can seem unstable, most of all where that element is among its competing phases.", "r²SCAN can give a metal moments that are too large, or that the real one lacks, and can choose the wrong order."], "values": {"mean_charges_e": {"Ta": 0.7, "Cr": -0.29, "Mn": -0.52}, "mean_basin_volumes_Å3": {"Ta": 15.4, "Cr": 12.7, "Mn": 13.1}}, "structure": {"cell": {"a": 4.815, "c": 12.255}, "sites": [["Ta", "6c", 0, 0, 0.3758], ["Cr", "9d", 0.5, 0, 0.5], ["Mn", "3a", 0, 0, 0]], "relaxed_in": "r²SCAN", "starting_structure": "a calculated one from the Alexandria database"}, "ground_state": {"method": "r²SCAN", "program": "our DFT code", "energy_above_hull_meV_per_atom": 90, "magnetic_order": "antiferromagnetic"}, "run_times": {"this_property": ["Our DFT code, r²SCAN single point with Bader charges (12 atoms, 500 k-points, spin-polarised): 58 s on 16 vCPUs (AMD EPYC)."]}}